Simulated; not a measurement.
{"formula": "Fe5Nb(PO4)6", "space_group": "P1", "property": "effective masses", "method": {"name": "r²SCAN+U without spin–orbit coupling or phonons, as the bare bands' conductivity masses, averaged over each edge's carriers at 300 K", "program": "The DFT code and BoltzTraP2 26.3.1"}, "notes": ["A carrier's mass is the harmonic mean over directions.", "The distance to the next band is the least at one k-point, among the states within 0.1 eV of the edge.", "A density-of-states mass is that of one band with both spins which would hold as many carriers.", "The moments are held in their order, which a real crystal may have lost at 300 K. Another order, even of nearly the same energy, can halve or double a heavy mass.", "Values are capped at 50 mₑ. A heavier mass is only rough, and the interpolation's noise can make it far too light.", "These masses can depend strongly on the U, and with the same U two codes differed by a quarter in one of our tests. Real carriers in such a crystal may hop as small polarons, which are left out.", "Coordinates of k are in the reciprocal axes of the conventional cell.", "The remaining notes are on the crystal's structure and ground state.", "In our tests on oxides, the gap in r²SCAN with a U missed measured ones by 0.5 eV on average, and was about as often too wide as too narrow.", "r²SCAN+U can choose the wrong magnetic order, or give one to a crystal that really has none.", "With a U, an order of the d orbitals can distort a crystal far more than it really does."], "caution": "Some of these results are doubtful; see the notes after them.", "structure": {"cell": {"a": 8.463, "b": 8.536, "c": 8.539, "alpha": 60.67, "beta": 60.96, "gamma": 60.94}, "sites": [["Fe", "1a", 0, 0, 0], ["Fe", "1a", 0.1414, 0.1419, 0.1418], ["Fe", "1a", 0.3551, 0.3516, 0.3511], ["Fe", "1a", 0.4979, 0.4959, 0.4967], ["Fe", "1a", 0.6391, 0.6389, 0.6398], ["Nb", "1a", 0.8545, 0.8522, 0.8521], ["P", "1a", 0.0431, 0.4467, 0.7428], ["P", "1a", 0.2519, 0.9527, 0.5348], ["P", "1a", 0.4457, 0.7422, 0.0402], ["P", "1a", 0.5379, 0.249, 0.9537], ["P", "1a", 0.7439, 0.0409, 0.4454], ["P", "1a", 0.9533, 0.5343, 0.2507], ["O", "1a", 0.0561, 0.257, 0.9063], ["O", "1a", 0.0896, 0.9288, 0.7359], ["O", "1a", 0.1114, 0.5039, 0.3084], ["O", "1a", 0.1753, 0.9961, 0.3858], ["O", "1a", 0.2381, 0.4442, 0.5875], ["O", "1a", 0.2531, 0.9036, 0.0558], ["O", "1a", 0.3082, 0.1112, 0.5038], ["O", "1a", 0.3888, 0.1712, 0.9977], ["O", "1a", 0.4081, 0.7573, 0.552], ["O", "1a", 0.4454, 0.5849, 0.2326], ["O", "1a", 0.4911, 0.6783, 0.883], ["O", "1a", 0.5071, 0.3048, 0.1116], ["O", "1a", 0.5511, 0.4072, 0.7597], ["O", "1a", 0.5874, 0.234, 0.4423], ["O", "1a", 0.6104, 0.8151, 0.9859], ["O", "1a", 0.6799, 0.8828, 0.4907], ["O", "1a", 0.7409, 0.0875, 0.9304], ["O", "1a", 0.7567, 0.5489, 0.4069], ["O", "1a", 0.8148, 0.987, 0.6108], ["O", "1a", 0.8861, 0.4923, 0.6759], ["O", "1a", 0.9058, 0.0583, 0.2546], ["O", "1a", 0.9307, 0.7348, 0.0878], ["O", "1a", 0.9882, 0.6116, 0.8134], ["O", "1a", 0.998, 0.3855, 0.1747]], "relaxed_in": "r²SCAN+U (U = 2.5 eV on Fe)", "starting_structure": "a calculated one from the Materials Project"}, "values": {"electron_mass_mₑ": 21, "electron_masses_by_direction_mₑ": {"at 2° from [111]": 13, "at 19° from [10−1]": 29, "at 12° from [1−10]": 32}, "electron_density_of_states_mass_mₑ": 6.7, "effective_density_of_conduction_states_at_300_K_per_cm3": 4.3e+20, "conduction_bottom_at": "Γ", "distance_to_the_next_conduction_band_of_its_spin_eV": 0.0, "distance_to_the_conduction_bottom_of_the_other_spin_eV": 0.19, "hole_mass_mₑ": "over 50", "hole_masses_by_direction_mₑ": {"at 4° from b": "over 50", "at 7° from [1−11]": "over 50", "at 6° from [10−1]": "over 50"}, "hole_density_of_states_mass_mₑ": 15, "effective_density_of_valence_states_at_300_K_per_cm3": 1.5e+21, "valence_top_at": "zone-boundary point k = (0, 0, 0.5)", "distance_to_the_next_valence_band_of_its_spin_eV": 1.2, "distance_to_the_valence_top_of_the_other_spin_eV": 0.45}, "ground_state": {"method": "r²SCAN+U", "program": "dft", "energy_above_hull_meV_per_atom": 26, "magnetic_order": "ferrimagnetic", "kind_of_order_is_decided_in_this_method": false}, "notes_on_the_results": {"notes": ["The valence band comes within 0.02 eV of its top at Γ too.", "Holes, whose edge lies at the zone-boundary point k = (0, 0, 0.5): 200 mₑ at 4° from b, 710 at 7° from [1−11] and 1800 at 6° from [10−1], with a harmonic mean of 420. Their band comes within 0.02 eV of that edge at Γ, where the gap counts as direct. Their density-of-states mass, that of one band with both spins which would hold as many carriers as all their valleys do, is 15.5 mₑ. At the edge's own wavevector, the next band of its spin lies 1.32 eV lower. Among the states within 0.1 eV of the edge, that vertical distance falls to about 1.20 eV. The other spin's edge lies about 0.45 eV lower.", "The remaining notes are on the crystal's structure and ground state.", "The crystal's structure is within 0.1 Å of space group R3.", "The crystal's relaxation began in space group R3 with 36 atoms in the primitive cell, and didn't keep that symmetry.", "The magnetic order is undecided, since the lowest states are too close to rank with confidence.", "The gap depends on the order: in r²SCAN+U and on the same k-points, another state, with opposed spins and no net moment, has a gap that is 0.05 eV wider."], "on_the_method": {"known_error": "We have no test on magnets or on bands as narrow as its electrons' and holes', whose masses depend strongly on the functional and the U, and whose real carriers often hop as small polarons."}}, "run_times": {"this_property": ["r²SCAN+U single point with band energies, 4 runs (36 atoms, 144 k-points, spin-polarised): from 2.5 min (bands at 63 k-points) to 7.5 min (bands at 320 k-points) on 16 vCPUs (AMD EPYC), summing to 21 min.", "BoltzTraP2, band interpolation and Boltzmann transport (36 atoms, 13 bands, 177 irreducible k-points): 5 s on 4 vCPUs (AMD EPYC).", "Together these used 5.7 vCPU-hours."]}}